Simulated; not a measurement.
{"step": "CH3NCH2* → CH3NCH* + H*", "face": "CoSi₂(110)", "about": "Part of a network of reactions for the thermal atomic layer deposition of CoSi2 on itself. The slab was cut from the crystal at rev-vdW-DF2's lattice (a = 5.349 Å), and is 7.6 Å thick, with its lowest 60% of atoms held and Co and Si outermost. In rev-vdW-DF2 its surface energy is 16% above that of the lowest face that was tried, (111), at chemical potentials midway between those of the film's equilibria with its two neighbouring solids. In rev-vdW-DF2's tests of this slab with Cl, CO and an adatom, a finer k-mesh than the energies' moved an energy of adsorption by up to 0.03 eV (1.8%), a wider cell (where the site was the same) by 0.02 eV (1.3%), and more held layers by 0.03 eV (1.8%), where the percentages are of those energies' mean size.", "method": "Plane-wave PAW DFT in our DFT code. rev-vdW-DF2 made the structures and vibrations, from starts that learned potentials proposed, and r²SCAN+rVV10, optB88-vdW and RPBE are single points on those structures. optB88-vdW is close kin to rev-vdW-DF2, so their agreement shows little, and RPBE has no dispersion, so it binds large fragments too weakly. A star marks what is adsorbed. Each fragment is alone in its cell on a clean face, where a film that grows is crowded and rough. Energies are electronic, with no zero-point energy unless they say so. The slab is Co30Si60, with its lowest 54 atoms held, in a cell of 1.21 nm² by 25 Å, with a dipole correction. Its k-mesh is 2×2 shifted for structures and 3×3 shifted for energies, which are extrapolated from a Gaussian smearing of 0.2 eV. Each energy had a search for lower electronic states. rev-vdW-DF2's also tested for a magnet, and the other methods have spin only where it found one. Wavenumbers are with the slab held still, so by the reduced mass the stretch of a bond to one of its atoms is too low, by up to about half where that atom is much the lighter. Reactants and products are each at their lowest found, and apart, from runs that aren't among those timed here. Free molecules and solids were relaxed in rev-vdW-DF2 too, in cells and meshes of their own, and each method has one cutoff for them and the slab. Atoms count as bonded within 1.22 times the sum of their covalent radii plus 0.1 Å, and hollows of different stacking aren't told apart.", "search": "The learned potential PET-MAD began 18 scans and 40 guesses with the bonds half made, and refined the lowest, which it also tried at 24 other places. Another learned potential climbed from 32 copies of the lowest tops. DFT tried 2 of the lowest paths, and a lower one may exist. Moves between sites and conformers are taken to be faster than the step. One calculator jumped between all these structures, which is the likely cause of any warning on its trajectory's energy.", "known_errors": ["Against 15 barriers of small molecules on Ru, Rh, Ir and NiAl, derived from measurements (three are those of functionals that match molecular beams, one of them RPBE), the mean absolute error was 0.41 eV (46% of the mean size) in rev-vdW-DF2, 0.50 (55%) in r²SCAN+rVV10, 0.35 (39%) in optB88-vdW and 0.16 (18%) in RPBE. On average rev-vdW-DF2 put the 7 from the gas 0.56 eV (77%) too low, the 5 splittings on the surface 0.29 eV (31%) too low and the 3 recombinations 0.28 eV (22%) too high. In rev-vdW-DF2, 29 differences between them of over 0.2 eV (0.87 on average) were 58% off, and 86% had the right sign. So rev-vdW-DF2 missed our pass mark (0.2 eV and 25%, with differences under 50% off and 85% right in sign). RPBE met it. Trends between faces are barely tested. No measured case had a halogen, a precursor or a large ligand, or was on Mo or a silicide.", "A random 162 steps were searched again on PET-MAD alone, about three times as hard and from another seed. In rev-vdW-DF2 its top was over 0.1 eV lower (about 14% of a typical barrier) in 24, and that much higher in 11. Only 10 of the lower ones were converged saddles that lead to the products, and those were at most 0.5 eV lower.", "As a test of the program alone, VASP made r²SCAN+rVV10 single points on the same structures for 1099 steps of smaller fragments without spin. Its barriers differed from our DFT code's by a mean 0.004 eV (0.6% of their mean size), and by at most 0.03."], "outcome": "The top is a saddle that was converged on DFT's forces, with a negative curvature along its mode. DFT relaxations from its two sides gave the structures before and after it. Those could stop at 0.05 eV/Å, so either may be a shelf and no true minimum.", "top_above_the_reactants_eV": {"rev-vdW-DF2": 0.56, "r²SCAN+rVV10": 0.53, "optB88-vdW": 0.65, "RPBE": 0.7, "range": "0.17 eV, 28% of their mean size (0.12 eV without RPBE)"}, "top_above_the_free_molecule_eV": {"rev-vdW-DF2": -1.33, "r²SCAN+rVV10": -1.56, "optB88-vdW": -1.33, "RPBE": -0.42, "range": "1.14 eV, 98% of their mean size (0.23 eV without RPBE)", "signs": "agree"}, "reaction_energy_eV": {"rev-vdW-DF2": 0.14, "r²SCAN+rVV10": 0.03, "optB88-vdW": 0.2, "RPBE": 0.26, "range": "0.23 eV, 146% of their mean size (0.17 eV without RPBE)", "signs": "too near zero to tell"}, "rates": {"about": "By transition-state theory, at kT/h over the highest in free energy of the top and the two sides, with no tunnelling, diffusion or count of equivalent paths. Where two fragments meet, a constant is per site, and is to be multiplied by both coverages. The adsorbate's atoms vibrate harmonically on a rigid slab, with imaginary modes and those under 50 cm⁻¹ raised to that, which understates the entropy of what is loosely bound.", "°C": [200, 300, 400], "forward": {"rev-vdW-DF2_zero_point_change_to_the_top_eV": -0.16, "rev-vdW-DF2_prefactor_over_the_top_at_300_°C_per_s": "6.3e+12", "log10_rate_constant_per_s": {"rev-vdW-DF2": [8.5, 9.3, 9.9], "r²SCAN+rVV10": [8.8, 9.6, 10.1], "optB88-vdW": [7.6, 8.6, 9.2], "RPBE": [7.0, 8.0, 8.8], "range": [1.8, 1.6, 1.3], "range_without_RPBE": [1.2, 1.0, 0.9]}}, "backward": {"rev-vdW-DF2_zero_point_change_to_the_top_eV": -0.06, "rev-vdW-DF2_prefactor_over_the_top_at_300_°C_per_s": "4.2e+12", "log10_rate_constant_per_s": {"rev-vdW-DF2": [8.8, 9.5, 10.0], "r²SCAN+rVV10": [7.9, 8.8, 9.4], "optB88-vdW": [8.5, 9.2, 9.8], "RPBE": [8.5, 9.2, 9.8], "range": [0.9, 0.7, 0.6], "range_without_RPBE": [0.9, 0.7, 0.6]}}, "from_the_gas": {"about": "Of an ideal gas that is trapped at every collision, and then either leaves or takes this step, on 15 sites a nm².", "collisions_per_site_and_s_at_10_Pa": [12000.0, 11000.0, 10000.0], "log10_chance_per_collision": {"rev-vdW-DF2": [0.0, 0.0, 0.0], "r²SCAN+rVV10": [0.0, 0.0, 0.0], "optB88-vdW": [0.0, 0.0, 0.0], "RPBE": [-0.1, -0.4, -0.9], "range": [0.1, 0.4, 0.9], "range_without_RPBE": [0.0, 0.0, 0.0]}}}, "in_rev-vdW-DF2": {"apart": {"CH3NCH2*": "C to 1 Si; N to 1 Si", "CH3NCH*": "C to 1 Si; N to 1 Si", "H*": "H to 1 Co and 1 Si"}, "along_the_path": {"before": {"eV_against_the_top_on_the_structures_mesh": -0.52, "parting_C1–H2_Å": 1.11, "bonded": "C to 1 Si; N to 1 Si"}, "top": {"eV_against_the_top_on_the_structures_mesh": 0.0, "parting_C1–H2_Å": 1.52, "bonded": "C to 1 Si; H to 1 Co; N to 1 Si"}, "after": {"eV_against_the_top_on_the_structures_mesh": -0.42, "parting_C1–H2_Å": 2.73, "bonded": "C to 1 Si; H to 1 Co and 1 Si; N to 1 Si"}}, "at_the_top": {"bonds_to_the_slab_Å": {"C1–Si(s)": [1.87], "H2–Co(s)": [1.69], "N4–Si(s)": [1.82]}, "own_bonds_Å": {"C1–H3": 1.1, "C1–N4": 1.35, "N4–C5": 1.47, "C5–H6": 1.1, "C5–H7": 1.1, "C5–H8": 1.1}, "bader_charge_e": -1.21, "bader_charges_e": {"C1": -0.17, "H2": -0.11, "H3": 0.07, "N4": -1.41, "C5": 0.32, "H6": 0.03, "H7": 0.02, "H8": 0.03}, "work_function_eV": {"clean": 5.09, "with_it": 4.51}, "d_band_centre_of_the_bonded_atoms_when_clean_eV": -1.17, "largest_move_of_a_slab_atom_Å": 0.3, "wavenumbers_cm-1": "710i 80 131 193 203 317 344 437 681 695 907 976 1081 1104 1163 1253 1340 1405 1426 1443 2924 2987 3001 3022", "structure_Å": "C1 0.00 0.00 1.54; H2 -0.22 -1.47 1.21; H3 -0.54 -0.04 2.50; N4 1.30 0.37 1.58; C5 2.08 0.21 2.81; H6 2.36 -0.84 2.95; H7 1.48 0.55 3.67; H8 2.99 0.82 2.75; Si(s) -0.85 0.15 -0.11; Co(s) -1.20 -2.22 0.05; Si(s) 2.01 0.90 -0.01"}}, "notes": ["No barrier was sought between the gas and its adsorbed state."], "run_times": ["a search for a fragment's poses with the learned potential PET-MAD (98 atoms): 843 s on 16 vCPUs (AMD EPYC).", "a search for a step's saddles with the learned potential PET-MAD (98 atoms): 923 s on 16 vCPUs (AMD EPYC).", "rev-vdW-DF2 search for a saddle and its ends in our DFT code, with the learned potential PET-MAD choosing the steps (98 atoms): 1,161 s on 16 vCPUs (AMD EPYC).", "rev-vdW-DF2 relaxation of a slab in our DFT code (90 atoms): 25 s on 16 vCPUs (AMD EPYC).", "rev-vdW-DF2 single point on a slab in our DFT code, with a search for lower electronic states, 3 runs (90 to 98 atoms): 59 to 470 s each on 16 vCPUs (AMD EPYC, Intel Xeon).", "r²SCAN+rVV10 single point on a slab in our DFT code, with a search for lower electronic states, 2 runs (90 to 98 atoms): 132 to 205 s each on 16 vCPUs (AMD EPYC).", "optB88-vdW single point on a slab in our DFT code, with a search for lower electronic states, 2 runs (90 to 98 atoms): 112 to 154 s each on 16 vCPUs (Intel Xeon).", "RPBE single point on a slab in our DFT code, with a search for lower electronic states, 2 runs (90 to 98 atoms): 38 to 47 s each on 16 vCPUs (AMD EPYC).", "searches for saddles and their ends with a learned potential, and not DFT (98 atoms): 20 s on one shared H100.", "rev-vdW-DF2 force constants of an adsorbate by finite differences in our DFT code, 2 runs (98 atoms): 358 to 377 s each on 16 vCPUs (AMD EPYC)."]}